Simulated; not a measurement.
{"formula": "Ba3AlF9", "space_group": "Pnma", "property": "point defect", "of": {"defect": "La on Ba's site", "site": ["Ba", "4c", 0.053, 0.25, 0.1015]}, "method": {"name": "r²SCAN supercell at one k-point, searched from several starting structures in PBEsol, relaxed in VASP, given its energies by single points in our DFT code, corrected for its size, and set against HSE06's band edges", "program": "VASP 6.6.1 for the supercells' structures, with our DFT code for their energies, our DFT code for the band edges and the permittivity, and pydefect 0.10.1 for the correction", "known_error": "Twenty donors' levels were 0.15 eV from measured ones on average, but the seven deeper than 0.1 eV were 0.4 off and the worst 1.4; formation energies were 0.5 eV off for Schottky and Frenkel pairs, nearly all in halides, and a like calculation of neutral oxygen vacancies was 0.8 eV off. All those tests but the oxygen vacancies' had VASP's energies for the supercells, and not our DFT code's. The cells weren't relaxed again in our DFT code, which would usually change the energies only slightly."}, "notes": ["The remaining notes are on the crystal's structure and ground state.", "The gap of a halide in r²SCAN is typically 25 to 35% too narrow, by our tests."], "caution": "Some of these results are doubtful; see the notes after them.", "structure": {"cell": {"a": 10.072, "b": 5.543, "c": 14.835}, "sites": [["Ba", "4c", 0.053, 0.25, 0.1015], ["Ba", "4c", 0.1699, 0.25, 0.5429], ["Ba", "4c", 0.2653, 0.25, 0.8202], ["Al", "4c", 0.4788, 0.25, 0.1682], ["F", "4c", 0.1381, 0.25, 0.275], ["F", "4c", 0.3281, 0.25, 0.1011], ["F", "4c", 0.3601, 0.25, 0.6523], ["F", "8d", 0.0458, 0.0179, 0.4071], ["F", "8d", 0.0812, 0.5192, 0.7413], ["F", "8d", 0.1491, 0.0032, 0.9567]], "relaxed_in": "r²SCAN", "starting_structure": "a measured one from the Crystallography Open Database"}, "values": {"host_band_gap_eV": 8.95, "stable_charges": [1, 0], "further_charges_may_be_stable": true, "transition_levels": [{"charges": "+1/0", "above_valence_band_eV": null, "below_conduction_band_eV": null}], "formation_energy_with_fermi_level_at_valence_band_top_eV": {"+1": -5.94, "0": null, "-3": 27.2}, "formation_energy_with_fermi_level_in_mid_gap_eV": -1.47, "growth_for_these_energies": {"favours_the_defect": "most", "chemical_potentials_from_elements_at_0_K_eV": {"La": -2.06, "Ba": -1.83}, "in_equilibrium_with": ["the phases into which the crystal would decompose, in its place", "elemental Al", "solid BaF₂ from the Materials Project", "solid Ba₃Al₂F₁₂ from the Materials Project", "solid Ba₄La₃F₁₇ (structure by analogy)"]}, "unpaired_electrons": {"+1": 0, "0": 1}}, "ground_state": {"method": "r²SCAN", "program": "our DFT code", "energy_above_hull_meV_per_atom": 8, "magnetic_order": "none"}, "notes_on_the_results": {"notes": ["Charges from +1 to −3 were calculated, in a supercell of 104 atoms whose images lie 11.1 Å apart. There, at one mean-value k-point, away from Γ, VASP relaxed 29 defect structures with PBEsol, and then, with r²SCAN, the best at each charge that the defect held. A relaxation stops, often at its first step in the second functional, once it is predicted to gain under 4 meV more in the first or 8 meV in the second, and that gain is counted. One that runs out of steps may have up to 50 meV left. The size correction (after Kumagai and Oba) uses a static permittivity of 8 to 55 by axis. Of three sites it is on the one that is lowest at a charge of +1, by 0.08 and 0.20 eV in PBEsol. Its other charges were started only there, and on another site its levels may differ.", "Aligned by the mean electrostatic potential, HSE06's valence-band top lies 1.06 eV below r²SCAN's, and its conduction-band bottom 0.29 eV above r²SCAN's, whose gap is 7.61 eV with the supercell's settings. Unless it is said below, a deep level stays put while those edges move, so its depth changes by that edge's shift.", "The formation energies and levels are from single points in our DFT code with r²SCAN, at the same k-point, on the structures that VASP relaxed: the perfect cell's and the defect's at charges of +1, 0, −1, −2 and −3, and also as the trapped electron distorts it. The elements' energies are our DFT code's too, as the chemical potentials are. The structures, the spins, the orbitals that decide which states count and the relaxation that follows a capture are VASP's. So are r²SCAN's own gap and band edges above.", "It isn't known whether the defect can turn negative.", "At a charge of +1, it has 9 F at 2.38 to 3.12 Å, where Ba had 10 F at 2.62 to 3.00 Å (of which 1 F is now 3.59 Å away). At a charge of 0 the defect has the localised electron. 100% of its orbital is on one La. The La's 9 bonds to F, of 2.38 to 3.12 Å, change by between −0.36 and +0.77 Å. The La moves 0.37 Å relative to those neighbours.", "These energies put the crystal 8 meV per atom above its competing phases of other formulas, which is within the functional's error, so it is taken as level with them, which narrows the chemical potentials' range or fixes them.", "The following capture's numbers are only for information, and aren't settled, since the energy of one of its two charges isn't. At a charge of 0 the defect can capture a hole from the valence-band top, which frees 5.53 eV. The atoms then move, and give 2.06 eV to phonons, so the emission peaks at 3.47 eV. Of that relaxation, 0.65 eV is the correction for the cell's size, mostly for the ions' polarisation beyond it. The motion and its forces are only those within the cell. By the forces that set off that motion, the phonons' mean energy is 38 meV, and so the Huang–Rhys factor is 54. That makes the band 0.66 eV wide at half its height in the cold, and 0.83 eV at 300 K. The two states' parabolas cross 1.5 eV up, which is the classical barrier to capture without light. Any error in HSE06's gap passes into these energies.", "At a charge of −2 and −3 at least one starting structure didn't settle, or rearranged the whole cell, and is left out. Where La has a partly filled d or f shell, its levels are less sure, since r²SCAN misplaces such a shell.", "At a charge of 0 the electron settles on La, whose empty 4f levels r²SCAN puts too low, so that charge's energy and levels aren't settled.", "These numbers aren't settled, and are only for information. With the Fermi level at the valence-band top, the formation energy came out at −0.41 eV at a charge of 0. A localised carrier's energy is from an orbital of the distorted cell without it, and moves with its band edge from r²SCAN to HSE06. Counted from the valence-band top, the runs put the level (+1/0) at 5.53 eV.", "With the Fermi level at the valence-band top, the formation energy is 10.42 eV at a charge of −1 and 18.68 eV at −2. By these runs those charges are never stable, and in a larger cell the defect may not keep them.", "F₂ is taken as no richer than at 1000 K and 1 bar, and all else is at 0 K. With the Fermi level less than 5.94 eV above the valence-band top its energy is below zero, so it would form until it had pushed the Fermi level back.", "Only the nearest neighbours are listed, so longer bonds may be left out. HSE06 often makes so wide a gap too narrow, by a few tenths of an eV or, in the widest, by over 2 eV, so levels may lie further from one edge or both than is given, and one just inside the true gap may be missed. The edges' error also passes into the formation energies of charged states, and of those with a shallow or localised carrier.", "Since r²SCAN puts La's 4f levels too low, the charge of 0 may not be stable at all."]}, "run_times": {"this_property": ["Our DFT code, r²SCAN single point (52 atoms, 12 k-points): 26 s on 4 vCPUs (AMD EPYC).", "Our DFT code, HSE06 single point (52 atoms, 8 k-points): 2.5 min on 32 vCPUs (AMD EPYC).", "Our DFT code, r²SCAN single point with band energies (52 atoms, 30 k-points, bands at 4 k-points): 21 s on 16 vCPUs (AMD EPYC).", "Our DFT code, r²SCAN DFPT Γ-point phonons, permittivity and Born charges with their ground state (52 atoms, 12 k-points, further k-points of its own for the field's response): 3.6 min on 16 vCPUs (AMD EPYC).", "pydefect, finite-size charge corrections, 45 runs: 2 to 6 s each on 4 vCPUs, summing to 2.1 min.", "Our DFT code, r²SCAN single point, 7 runs (104 atoms, 1 k-point): from 45 s to 2.5 min (spin-polarised, charged cell) on 4 vCPUs (Intel Xeon), summing to 10 min.", "Our DFT code, r²SCAN single point with band energies (52 atoms, 30 k-points, bands at 12 k-points): 86 s on 4 vCPUs (Intel Xeon).", "Its runs, timed or not, include those on the perfect crystal, and any on an element, but not those behind its hull of competing phases."]}}